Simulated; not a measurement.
{"formula": "Cu2BeGeS4", "space_group": "I-42m", "property": "elastic stiffness", "method": {"name": "r²SCAN, from the stresses under strains of about 1% with the atoms relaxed, at 0 K", "program": "dft", "known_error": "In our tests of r²SCAN on semiconductors and insulators without moments, the bulk modulus was typically 6% from the measured one (167 crystals), and the shear modulus 4%, mostly too high (57)."}, "notes": ["The constants are the independent ones, in Voigt's notation, with x along a and y in the plane of a and b.", "The first three moduli are a polycrystal's, as Hill's means of Reuss's and Voigt's bounds, and they give the sound speeds and the Debye temperature. The hydrostatic bulk modulus is a single crystal's, in the limit of zero pressure. The minimum conductivity is Cahill's estimate of what vibrations alone would carry in the same solid fully disordered, at high temperature, and isn't the crystal's.", "An elastically stable crystal can still have unstable vibrations.", "The remaining notes are on the crystal's structure and ground state.", "r²SCAN puts Cu's and Ag's filled d levels too high, so such a compound's gap is typically 0.6 to 1.1 eV too narrow, and can close."], "structure": {"cell": {"a": 5.072, "c": 10.663}, "sites": [["Cu", "4d", 0, 0.5, 0.25], ["Be", "2a", 0, 0, 0], ["Ge", "2b", 0, 0, 0.5], ["S", "8i", 0.2398, 0.2398, 0.1198]], "relaxed_in": "r²SCAN", "starting_structure": "a calculated one, made by putting other elements into a structure from the Materials Project or the Crystallography Open Database and relaxing it with the learned potential PET-OMat"}, "values": {"bulk_modulus_GPa": 88.6, "shear_modulus_GPa": 43.7, "young_modulus_GPa": 113, "poisson_ratio": 0.29, "elastically_stable": true, "elastic_constants_GPa": {"C11": 124, "C12": 70.0, "C13": 69.7, "C33": 130, "C44": 58.7, "C66": 58.7}, "density_g_per_cm3": 4.08, "hydrostatic_bulk_modulus_GPa": 88.6, "bulk_modulus_bounds_GPa": [88.6, 88.6], "shear_modulus_bounds_GPa": [40.9, 46.5], "universal_anisotropy_index": 0.68, "bulk_over_shear_modulus": 2.03, "young_moduli_along_x_y_z_GPa": [74.5, 74.5, 80.3], "linear_compressibilities_along_x_y_z_per_TPa": [3.89, 3.89, 3.51], "longitudinal_sound_speed_km_per_s": 6.0, "transverse_sound_speed_km_per_s": 3.27, "mean_sound_speed_km_per_s": 3.65, "debye_temperature_K": 422, "minimum_lattice_thermal_conductivity_W_per_m_K": 1.0}, "ground_state": {"method": "r²SCAN", "program": "dft", "energy_above_hull_meV_per_atom": 26, "magnetic_order": "none"}, "run_times": {"this_property": ["r²SCAN relaxation in a fixed cell for the elastic constants, 4 runs (8 atoms, 400 k-points, 5 steps): 15 to 23 s each on 16 vCPUs (AMD EPYC), summing to 77 s."]}}